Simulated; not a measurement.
{"step": "Cu(CH3NC(CH3)NCH2)* → Cu* + CH3NC(CH3)NCH2*", "face": "Cu(111)", "about": "Part of a network of reactions for the thermal atomic layer deposition of Cu on itself. The slab was cut from the crystal at rev-vdW-DF2's lattice (a = 3.608 Å), and is 6.2 Å thick, with its lowest 50% of atoms held. In rev-vdW-DF2's tests of this slab with Cl, CO and an adatom, a finer k-mesh than the energies' moved an energy of adsorption by up to 0.02 eV (1.4%), a wider cell (where the site was the same) by 0.03 eV (2.2%), and more held layers by 0.04 eV (3.0%), where the percentages are of those energies' mean size.", "method": "Plane-wave PAW DFT in our DFT code. rev-vdW-DF2 made the structures and vibrations, from starts that learned potentials proposed, and r²SCAN+rVV10, optB88-vdW and RPBE are single points on those structures. optB88-vdW is close kin to rev-vdW-DF2, so their agreement shows little, and RPBE has no dispersion, so it binds large fragments too weakly. A star marks what is adsorbed. Each fragment is alone in its cell on a clean face, where a film that grows is crowded and rough. Energies are electronic, with no zero-point energy unless they say so. The slab is Cu64, with its lowest 32 atoms held, in a cell of 0.90 nm² by 25 Å, with a dipole correction. Its k-mesh is 2×2 shifted for structures and 4×4 shifted for energies, which are extrapolated from a Gaussian smearing of 0.2 eV. Each energy had a search for lower electronic states. rev-vdW-DF2's also tested for a magnet, and the other methods have spin only where it found one. Wavenumbers are with the slab held still, so by the reduced mass the stretch of a bond to one of its atoms is too low, by up to about half where that atom is much the lighter. Reactants and products are each at their lowest found, and apart, from runs that aren't among those timed here. Atoms count as bonded within 1.22 times the sum of their covalent radii plus 0.1 Å, and hollows of different stacking aren't told apart.", "search": "The learned potential PET-MAD began 32 scans, and refined the lowest, which it also tried at 24 other places. Another learned potential climbed from 32 copies of the lowest tops. DFT tried 3 of the lowest paths, and a lower one may exist. Moves between sites and conformers are taken to be faster than the step. One calculator jumped between all these structures, which is the likely cause of any warning on its trajectory's energy.", "known_errors": ["Against 15 barriers of small molecules on Ru, Rh, Ir and NiAl, derived from measurements (three are those of functionals that match molecular beams, one of them RPBE), the mean absolute error was 0.41 eV (46% of the mean size) in rev-vdW-DF2, 0.50 (55%) in r²SCAN+rVV10, 0.35 (39%) in optB88-vdW and 0.16 (18%) in RPBE. On average rev-vdW-DF2 put the 7 from the gas 0.56 eV (77%) too low, the 5 splittings on the surface 0.29 eV (31%) too low and the 3 recombinations 0.28 eV (22%) too high. In rev-vdW-DF2, 29 differences between them of over 0.2 eV (0.87 on average) were 58% off, and 86% had the right sign. So rev-vdW-DF2 missed our pass mark (0.2 eV and 25%, with differences under 50% off and 85% right in sign). RPBE met it. Trends between faces are barely tested. No measured case had a halogen, a precursor or a large ligand, or was on Mo or a silicide.", "In all 26 whole reactions that were checked against tabulated enthalpies (of metal halides, carbonyls and RuO₄), all four methods put the way from the gaseous precursor to the film too far uphill, by a mean 1.6 to 1.9 eV a molecule (47% to 57% of the mean size). Their spread doesn't show this error, and how it's shared among the steps is unknown.", "A random 162 steps were searched again on PET-MAD alone, about three times as hard and from another seed. In rev-vdW-DF2 its top was over 0.1 eV lower (about 14% of a typical barrier) in 24, and that much higher in 11. Only 10 of the lower ones were converged saddles that lead to the products, and those were at most 0.5 eV lower.", "As a test of the program alone, VASP made r²SCAN+rVV10 single points on the same structures for 1099 steps of smaller fragments without spin. Its barriers differed from our DFT code's by a mean 0.004 eV (0.6% of their mean size), and by at most 0.03."], "outcome": "The top is a saddle that was converged on DFT's forces, with a negative curvature along its mode. DFT relaxations from its two sides gave the structures before and after it. Those could stop at 0.05 eV/Å, so either may be a shelf and no true minimum.", "top_above_the_reactants_eV": {"rev-vdW-DF2": 0.29, "r²SCAN+rVV10": 0.31, "optB88-vdW": 0.26, "RPBE": 0.62, "range": "0.36 eV, 97% of their mean size (0.05 eV without RPBE)"}, "reaction_energy_eV": {"rev-vdW-DF2": 0.1, "r²SCAN+rVV10": 0.14, "optB88-vdW": 0.06, "RPBE": 0.32, "range": "0.26 eV, 168% of their mean size (0.08 eV without RPBE)", "signs": "agree"}, "rates": {"about": "By transition-state theory, at kT/h over the highest in free energy of the top and the two sides, with no tunnelling, diffusion or count of equivalent paths. Where two fragments meet, a constant is per site, and is to be multiplied by both coverages. The adsorbate's atoms vibrate harmonically on a rigid slab, with imaginary modes and those under 50 cm⁻¹ raised to that, which understates the entropy of what is loosely bound.", "°C": [200, 300, 400], "forward": {"rev-vdW-DF2_zero_point_change_to_the_top_eV": 0.0, "rev-vdW-DF2_prefactor_over_the_top_at_300_°C_per_s": "1.4e+12", "log10_rate_constant_per_s": {"rev-vdW-DF2": [9.0, 9.5, 9.9], "r²SCAN+rVV10": [8.8, 9.4, 9.8], "optB88-vdW": [9.4, 9.9, 10.2], "RPBE": [5.5, 6.7, 7.5], "range": [3.9, 3.2, 2.7], "range_without_RPBE": [0.6, 0.5, 0.4]}}, "backward": {"rev-vdW-DF2_zero_point_change_to_the_top_eV": -0.01, "rev-vdW-DF2_prefactor_over_the_top_at_300_°C_per_s": "1.1e+12", "log10_rate_constant_per_s": {"rev-vdW-DF2": [10.0, 10.4, 10.6], "r²SCAN+rVV10": [10.3, 10.6, 10.8], "optB88-vdW": [10.1, 10.4, 10.7], "RPBE": [8.9, 9.4, 9.8], "range": [1.4, 1.2, 1.0], "range_without_RPBE": [0.3, 0.2, 0.2]}}}, "in_rev-vdW-DF2": {"apart": {"Cu(CH3NC(CH3)NCH2)*": "Cu to 3 Cu; C to 2 Cu; N to 1 Cu", "Cu*": "Cu to 3 Cu", "CH3NC(CH3)NCH2*": "C to 1 Cu; N to 2 Cu; N to 1 Cu"}, "along_the_path": {"before": {"eV_against_the_top_on_the_structures_mesh": -0.28, "parting_Cu1–N11_Å": 1.9, "bonded": "Cu to 3 Cu; C to 1 Cu; N to 1 Cu"}, "top": {"eV_against_the_top_on_the_structures_mesh": 0.0, "parting_Cu1–N11_Å": 2.57, "bonded": "Cu to 3 Cu; C to 1 Cu; N to 2 Cu; N to 1 Cu"}, "after": {"eV_against_the_top_on_the_structures_mesh": -0.06, "parting_Cu1–N11_Å": 3.33, "bonded": "Cu to 3 Cu; C to 1 Cu; N to 2 Cu; N to 1 Cu"}}, "at_the_top": {"bonds_to_the_slab_Å": {"Cu1–Cu(s)": [2.31, 2.37, 2.55], "C2–Cu(s)": [2.01], "N5–Cu(s)": [2.02, 2.14], "N11–Cu(s)": [2.04]}, "own_bonds_Å": {"C2–N5": 1.45, "N5–C6": 1.35, "C6–C7": 1.5, "C6–N11": 1.33, "N11–C12": 1.46}, "bader_charge_e": -0.62, "bader_charges_e": {"Cu1": 0.08, "C2": 0.13, "N5": -1.13, "C6": 0.99, "C7": 0.01, "N11": -1.12, "C12": 0.32}, "work_function_eV": {"clean": 5.02, "with_it": 3.73}, "d_band_centre_of_the_bonded_atoms_when_clean_eV": -2.44, "largest_move_of_a_slab_atom_Å": 0.22, "wavenumbers_cm-1": "61i 56 86 101 113 117 121 167 182 199 201 249 272 360 469 531 541 591 614 797 925 975 1003 1030 1079 1113 1125 1131 1340 1342 1376 1407 1420 1425 1430 1446 1463 2885 2911 2936 2940 2978 2984 3000 3050", "structure_Å": "Cu1 0.00 0.00 1.80; C2 2.11 -4.90 1.97; H3 1.21 -5.27 2.48; H4 3.02 -5.21 2.50; N5 2.07 -3.48 1.67; C6 2.28 -2.51 2.59; C7 2.61 -2.88 4.01; H8 3.69 -2.72 4.20; H9 2.38 -3.93 4.21; H10 2.06 -2.25 4.72; N11 2.22 -1.24 2.20; C12 2.74 -0.21 3.10; H13 3.83 -0.33 3.26; H14 2.24 -0.20 4.09; H15 2.59 0.78 2.63; Cu(s) 0.91 1.17 -0.05; Cu(s) -0.46 -1.20 -0.12; Cu(s) -1.61 1.01 0.10; Cu(s) 2.17 -5.67 0.10; Cu(s) 3.43 -3.32 0.04; Cu(s) 0.87 -3.31 0.06; Cu(s) 2.14 -1.01 0.17"}}, "run_times": ["a search for a fragment's poses with the learned potential PET-MAD (79 atoms): 835 s on 16 vCPUs (AMD EPYC).", "a search for a step's saddles with the learned potential PET-MAD (79 atoms): 1,137 s on 16 vCPUs (AMD EPYC).", "rev-vdW-DF2 search for a saddle and its ends in our DFT code, with the learned potential PET-MAD choosing the steps (79 atoms): 1,071 s on 16 vCPUs (AMD EPYC).", "rev-vdW-DF2 relaxation of a slab in our DFT code (64 atoms): 33 s on 16 vCPUs (AMD EPYC).", "rev-vdW-DF2 single point on a slab in our DFT code, with a search for lower electronic states, 3 runs (64 to 79 atoms): 22 to 615 s each on 16 vCPUs (AMD EPYC, Intel Xeon).", "r²SCAN+rVV10 single point on a slab in our DFT code, with a search for lower electronic states, 2 runs (64 to 79 atoms): 210 to 622 s each on 16 vCPUs (AMD EPYC, Intel Xeon).", "optB88-vdW single point on a slab in our DFT code, with a search for lower electronic states, 2 runs (64 to 79 atoms): 67 to 73 s each on 16 vCPUs (AMD EPYC, Intel Xeon).", "RPBE single point on a slab in our DFT code, with a search for lower electronic states, 2 runs (64 to 79 atoms): 50 to 111 s each on 16 vCPUs (AMD EPYC, Intel Xeon).", "searches for saddles and their ends with a learned potential, and not DFT (79 atoms): 21 s on one shared H100.", "rev-vdW-DF2 force constants of an adsorbate by finite differences in our DFT code, 3 runs (79 atoms): 452 to 1,266 s each on 16 vCPUs (AMD EPYC, Intel Xeon)."]}